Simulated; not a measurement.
{"film": "amorphous In–Ga oxide (In:Ga = 1:1)", "defect": "none", "method": "Plane-wave PAW DFT in VASP 6.6.1, with the potentials In_d, Ga_d_GW, Zn, O and H, at 450 eV, in a periodic amorphous cell of about 72 metal atoms, made self-consistent at the one k-point (¼, ¼, ¼). Each run begins with a rough one in PBEsol, which in a charged cell gives a BRMIX warning, as it starts from neutral atoms. Every run is a single point at a structure that r²SCAN relaxed in our DFT code, in a cell that a learned potential had quenched. r²SCAN and LAK are meta-GGAs, and HSE06 is a screened hybrid. A quadrupole coupling, as NMR sees it, is C_Q = eQV_zz/h, where V_zz is the largest principal value in size of the electric field gradient at the nucleus, with the atoms at rest and no spin. η is that tensor's asymmetry, from 0 to 1, and near 1 the sign of C_Q means little. Q is 2.85783 for ²H, −25.58 for ¹⁷O, 772 for ¹¹⁵In, 107 for ⁷¹Ga and 122 for ⁶⁷Zn, in mb (Pyykkö, Mol. Phys. 116, 1328, 2018), the last good to 8%. The cores are frozen, so their polarisation is left out. Semicore r²SCAN frees the s and p shells under the metals' d shells, with their _sv_GW potentials at 520 eV. In, Ga and Zn count as bonded to O within 2.65, 2.35 and 2.5 Å, and to H within 2.45, 2.2 and 2.25, and H to O within 1.3.", "film's_making": "The film is modelled by 8 cubic, periodic and stoichiometric cells of 180 atoms, with no surface and no hydrogen of their own. A learned potential cooled each from a melt, at 10 K/ps from 1,900 to 700 K, at no pressure. r²SCAN relaxed the cells to zero pressure, though a cube keeps a shear stress of about 1 GPa, and aged them: it put a vacancy (neutral, and +2) or a proton at each O, or a hydride beside each metal atom, relaxed, undid that and relaxed again, and kept any form that was over 0.04 eV lower with no O–O or metal–metal bond. A wider search can still find lower ones. A sputtered or ALD film isn't made so, and its structure may differ.", "known_errors": "Against PySCF's r²SCAN with all electrons in 11 small molecules, the gradients at In, Ga and Zn were on average 10 to 12% too small with the usual potentials, and 2 to 4% with semicore ones, which free the next s and p shells. With either they were about 4% too small at O, and 3% too large at H. In four cells of amorphous InGaZnO₄, semicore potentials raised In's by 10%, Ga's by 9% and Zn's by 4%. No value here is corrected for that. In five defects' cells with the usual potentials, a cutoff of 600 eV or four k-points moved an element's in r²SCAN by under 1% on average. No larger cell was tried, and no second code has repeated a film.", "lab_check": "Against seven measured couplings of Zn, Ga and O in crystalline oxides and hydroxides, r²SCAN's median miss was 20%, which misses our bar of 15%, LAK's 20% and HSE06's 18%. r²SCAN's were 20 to 26% too small at three Ga, 43% at the one Zn, and up to 17% too large at three O. With semicore potentials, which we tried afterwards, its median miss was 18%. We found none at In or H, or in a film.", "series": "Quadrupole couplings: perfect cells of amorphous In–Ga oxide (In:Ga = 1:1)", "cell": {"name": "cell 6", "atoms": "In36 Ga36 O108", "side_Å": 13.23, "film's_density_g/cm³": 6.02}, "¹¹⁵In": {"columns": "the atom (and its neighbours), its shortest and longest bonds in Å, C_Q in MHz in r²SCAN, LAK, HSE06 and semicore r²SCAN, and η in r²SCAN", "rows": ["0 (5 O) 2.08 2.22 -114 -113 -121 -131 0.15", "1 (4 O) 2.03 2.20 200 198 209 217 0.92", "2 (5 O) 2.04 2.24 314 312 330 338 0.75", "3 (6 O) 2.11 2.35 267 264 279 285 0.10", "4 (4 O) 2.01 2.15 329 324 349 355 0.68", "5 (5 O) 2.11 2.22 -198 -194 -211 -225 0.99", "6 (6 O) 2.10 2.24 95 96 98 101 0.88", "7 (5 O) 2.08 2.20 -127 -125 -134 -134 0.86", "8 (5 O) 2.07 2.17 232 229 245 258 0.49", "9 (5 O) 2.00 2.34 -303 -301 -318 -311 0.67", "10 (6 O) 2.05 2.35 283 280 295 300 0.68", "11 (6 O) 2.12 2.28 -154 -153 -162 -165 0.88", "12 (6 O) 2.12 2.36 236 232 248 254 0.51", "13 (5 O) 2.04 2.26 -187 -186 -197 -199 0.51", "14 (6 O) 2.03 2.30 -241 -240 -252 -260 0.57", "15 (5 O) 2.02 2.27 272 269 287 282 0.60", "16 (5 O) 2.04 2.26 218 214 228 245 0.90", "17 (6 O) 2.08 2.49 -214 -213 -227 -235 0.40", "18 (5 O) 2.07 2.32 278 275 291 296 0.83", "19 (6 O) 2.10 2.37 -189 -187 -201 -207 0.35", "20 (6 O) 2.15 2.34 154 -151 165 -166 0.99", "21 (5 O) 2.04 2.36 261 257 274 275 0.93", "22 (6 O) 2.08 2.30 262 259 275 282 0.64", "23 (5 O) 2.10 2.15 195 193 205 212 0.36", "24 (6 O) 2.10 2.27 153 152 159 167 0.12", "25 (6 O) 2.12 2.33 -154 -151 163 165 1.00", "26 (5 O) 2.01 2.51 -251 -249 -265 -274 0.70", "27 (5 O) 2.09 2.20 181 177 190 212 0.42", "28 (6 O) 2.16 2.24 -83 -82 -88 -95 0.95", "29 (5 O) 2.08 2.33 -180 -180 -191 -193 0.56", "30 (6 O) 2.15 2.26 210 208 220 236 0.20", "31 (5 O) 2.06 2.18 422 415 440 459 0.16", "32 (5 O) 2.06 2.23 352 347 368 387 0.25", "33 (5 O) 2.09 2.18 -121 -118 -126 -134 0.72", "34 (5 O) 2.05 2.38 -86 -85 -91 -94 0.75", "35 (6 O) 2.05 2.44 336 334 352 358 0.72"], "mean_size_of_C_Q_MHz": {"all": {"r²SCAN": 218, "LAK": 216, "HSE06": 229, "semicore r²SCAN": 236}, "the 19 with 5 O": {"r²SCAN": 226, "LAK": 223, "HSE06": 237, "semicore r²SCAN": 245}, "the 15 with 6 O": {"r²SCAN": 202, "LAK": 200, "HSE06": 212, "semicore r²SCAN": 218}}}, "⁷¹Ga": {"columns": "the atom (and its neighbours), its shortest and longest bonds in Å, C_Q in MHz in r²SCAN, LAK, HSE06 and semicore r²SCAN, and η in r²SCAN", "rows": ["36 (4 O) 1.82 1.84 11.2 11.3 11.7 11.9 0.59", "37 (4 O) 1.84 1.89 17.5 17.5 18.0 18.9 0.50", "38 (5 O) 1.85 2.28 12.2 12.4 12.6 13.2 0.85", "39 (5 O) 1.86 2.25 -15.7 -15.8 -16.3 -16.9 0.35", "40 (5 O) 1.87 2.05 17.4 17.5 18.1 19.4 0.58", "41 (4 O) 1.85 1.89 -6.6 -6.5 -6.8 -7.2 0.26", "42 (5 O) 1.86 2.08 24.5 24.8 25.2 26.8 0.09", "43 (5 O) 1.85 2.09 -16.6 -16.8 -17.2 -18.2 0.61", "44 (5 O) 1.85 2.20 22.0 22.3 22.8 23.1 0.34", "45 (4 O) 1.82 1.91 -11.8 -11.9 -12.4 -12.7 0.63", "46 (4 O) 1.82 1.91 16.6 16.7 17.2 18.0 0.53", "47 (5 O) 1.86 1.99 22.9 23.0 23.7 24.9 0.38", "48 (4 O) 1.83 1.88 26.3 26.2 27.0 28.6 0.59", "49 (5 O) 1.86 2.08 -11.5 -11.7 -11.9 -12.9 0.49", "50 (4 O) 1.81 1.88 -14.1 -14.2 -14.8 -15.8 0.72", "51 (6 O) 1.86 2.21 -22.0 -22.3 -22.9 -23.6 0.28", "52 (5 O) 1.86 2.13 12.0 12.0 12.4 13.6 0.56", "53 (4 O) 1.81 1.86 15.2 15.2 15.8 16.6 0.82", "54 (5 O) 1.84 2.01 -14.1 -14.1 -14.6 -14.9 0.91", "55 (4 O) 1.80 1.92 -26.1 -26.0 -27.3 -28.2 0.93", "56 (4 O) 1.79 1.94 -27.6 -27.8 -28.9 -29.9 0.31", "57 (5 O) 1.90 2.09 15.2 15.3 15.8 16.8 0.75", "58 (5 O) 1.83 2.10 -23.2 -23.3 -24.0 25.4 0.99", "59 (4 O) 1.84 1.92 -13.4 -13.4 -13.8 -14.7 0.82", "60 (4 O) 1.82 1.93 19.0 19.1 19.7 20.7 0.31", "61 (5 O) 1.85 2.12 -29.7 -30.0 -30.9 -32.3 0.60", "62 (5 O) 1.83 2.13 -13.2 -13.4 -13.7 -14.2 0.85", "63 (4 O) 1.85 1.90 -14.5 -14.7 -15.0 -15.7 0.71", "64 (4 O) 1.83 1.88 22.0 21.9 22.7 23.8 0.40", "65 (4 O) 1.80 1.90 -23.6 -23.6 -24.6 -25.8 0.41", "66 (5 O) 1.82 2.10 -16.5 -16.7 -17.2 -17.6 0.15", "67 (6 O) 1.93 2.34 17.6 17.7 18.0 19.0 0.57", "68 (4 O) 1.80 1.85 10.2 10.2 10.6 10.8 0.93", "69 (5 O) 1.84 2.05 10.9 11.0 11.3 11.8 0.54", "70 (5 O) 1.83 1.98 28.0 28.1 29.0 30.7 0.60", "71 (4 O) 1.82 1.91 12.4 12.4 12.9 13.5 0.77"], "mean_size_of_C_Q_MHz": {"all": {"r²SCAN": 17.6, "LAK": 17.7, "HSE06": 18.2, "semicore r²SCAN": 19.1}, "the 17 with 4 O": {"r²SCAN": 16.9, "LAK": 17.0, "HSE06": 17.6, "semicore r²SCAN": 18.4}, "the 17 with 5 O": {"r²SCAN": 18.0, "LAK": 18.1, "HSE06": 18.6, "semicore r²SCAN": 19.6}}}, "¹⁷O": {"columns": "the atom (and its neighbours), its shortest and longest bonds in Å, C_Q in MHz in r²SCAN, LAK, HSE06 and semicore r²SCAN, and η in r²SCAN", "rows": ["72 (InGa3) 1.94 2.18 2.19 2.14 2.18 2.19 0.28", "73 (In2Ga) 1.83 2.14 4.23 3.81 4.54 4.24 0.72", "74 (InGa2) 1.83 2.08 5.54 5.11 5.79 5.54 0.27", "75 (InGa2) 1.85 2.08 4.97 4.60 5.14 4.97 0.20", "76 (InGa2) 1.88 2.17 3.07 2.81 3.24 3.08 0.76", "77 (In3Ga) 2.09 2.26 -2.09 -1.95 2.20 -2.09 0.98", "78 (In2Ga) 1.80 2.18 5.40 4.98 5.67 5.40 0.43", "79 (In3Ga) 2.02 2.33 2.06 1.95 2.18 2.06 0.46", "80 (InGa2) 1.82 2.11 4.57 4.23 4.83 4.59 0.59", "81 (In2Ga2) 1.89 2.30 -3.34 -3.20 -3.46 -3.34 0.69", "82 (InGa2) 1.88 2.15 5.65 5.35 5.84 5.66 0.35", "83 (Ga3) 1.86 1.96 3.97 3.74 4.07 3.98 0.71", "84 (InGa2) 1.89 2.10 5.94 5.58 6.14 5.94 0.71", "85 (In2Ga) 1.84 2.20 6.01 5.54 6.30 6.00 0.19", "86 (InGa2) 1.82 2.27 -3.96 -3.68 -4.16 -3.97 0.86", "87 (In3Ga) 1.85 2.51 -3.84 -3.66 -3.97 -3.85 0.50", "88 (InGa2) 1.86 2.15 4.30 4.02 4.51 4.31 0.08", "89 (In3) 2.05 2.22 -3.90 -3.54 -4.16 -3.89 0.62", "90 (InGa2) 1.81 2.14 4.59 -4.23 4.84 4.60 0.95", "91 (In3) 2.00 2.05 5.97 5.50 6.28 5.96 0.20", "92 (In3Ga) 2.08 2.25 -1.57 -1.50 -1.62 -1.57 0.96", "93 (Ga3) 1.82 2.10 5.17 4.82 5.36 5.18 0.55", "94 (Ga3) 1.86 1.97 5.22 4.92 5.41 5.23 0.39", "95 (InGa3) 1.88 2.25 2.82 2.72 2.88 2.82 0.53", "96 (In2Ga) 1.82 2.10 4.95 4.50 5.22 4.95 0.20", "97 (In2Ga2) 1.90 2.20 1.54 1.53 1.55 1.56 0.90", "98 (InGa2) 1.83 2.16 5.67 5.30 5.89 5.68 0.56", "99 (InGa2) 1.80 2.18 5.27 4.88 5.51 5.27 0.72", "100 (InGa2) 1.89 2.17 4.09 3.88 4.26 4.09 0.51", "101 (In2Ga) 1.91 2.13 4.79 4.41 5.01 4.79 0.70", "102 (InGa2) 1.83 2.11 5.38 5.06 5.53 5.38 0.11", "103 (InGa2) 1.87 2.25 3.38 3.23 3.50 3.39 0.92", "104 (In2Ga) 1.82 2.15 5.18 4.82 5.43 5.20 0.71", "105 (In2Ga) 1.83 2.10 4.19 3.72 4.50 4.20 0.80", "106 (In3) 2.04 2.16 5.19 4.86 5.41 5.18 0.69", "107 (In2Ga) 1.83 2.13 4.26 3.90 4.47 4.25 0.42", "108 (In3) 2.04 2.10 5.08 4.65 5.37 5.07 0.39", "109 (InGa2) 1.83 2.21 6.69 6.34 6.87 6.70 0.33", "110 (In2Ga2) 1.93 2.22 1.86 -1.76 2.01 1.87 0.92", "111 (In2Ga) 1.86 2.18 5.61 5.23 5.87 5.60 0.20", "112 (In2Ga2) 2.01 2.11 2.20 2.05 2.35 2.18 0.75", "113 (InGa2) 1.87 2.14 5.93 5.51 6.18 5.94 0.17", "114 (In4) 2.11 2.37 -2.03 -1.99 -2.09 -2.02 0.20", "115 (In2Ga) 1.90 2.12 4.82 4.38 5.10 4.81 0.49", "116 (InGa2) 1.86 2.20 4.49 4.18 4.65 4.49 0.47", "117 (In2Ga2) 1.91 2.44 -2.29 -2.16 -2.36 -2.29 0.92", "118 (In2Ga) 1.92 2.10 4.35 4.05 4.57 4.34 0.63", "119 (In3Ga) 1.99 2.26 1.44 1.33 1.51 1.43 0.36", "120 (In2Ga) 1.83 2.17 5.14 4.77 5.37 5.13 0.49", "121 (In2Ga) 1.79 2.17 5.34 4.97 5.56 5.35 0.40", "122 (In3Ga) 2.08 2.26 -2.46 -2.23 -2.64 -2.45 0.59", "123 (InGa2) 1.90 2.08 5.07 4.73 5.29 5.08 0.32", "124 (In2Ga2) 1.92 2.17 -1.88 -1.78 -1.96 -1.87 0.91", "125 (InGa2) 1.85 2.07 4.65 4.43 4.80 4.65 0.28", "126 (In3) 2.01 2.10 5.44 5.02 5.69 5.43 0.57", "127 (In2Ga) 1.82 2.34 3.66 3.43 3.85 3.68 0.83", "128 (In2Ga2) 1.87 2.23 2.47 2.39 2.47 2.48 0.51", "129 (In2Ga2) 1.88 2.43 -3.86 -3.70 -3.96 -3.86 0.87", "130 (In2Ga) 1.84 2.24 4.56 4.26 4.76 4.56 0.60", "131 (In3Ga) 1.84 2.32 2.66 2.51 2.77 2.67 0.48", "132 (InGa2) 1.85 2.25 5.08 4.82 5.25 5.09 0.31", "133 (In2Ga) 1.91 2.19 3.29 2.94 3.55 3.29 0.27", "134 (InGa2) 1.82 2.22 4.79 4.45 5.02 4.81 0.71", "135 (InGa3) 1.93 2.25 -2.99 -2.83 -3.15 -2.98 0.13", "136 (In2Ga) 1.92 2.15 3.86 3.57 4.05 3.84 0.34", "137 (InGa2) 1.85 2.24 -4.48 -4.24 -4.65 -4.50 0.71", "138 (In2Ga) 1.81 2.17 4.66 4.32 4.89 4.66 0.71", "139 (In3Ga) 1.88 2.35 2.37 2.38 2.40 2.37 0.39", "140 (InGa2) 1.86 2.33 5.10 4.86 5.29 5.11 0.45", "141 (In2Ga2) 1.93 2.39 -2.93 -2.85 -3.00 -2.93 0.47", "142 (In3Ga) 1.94 2.38 -2.01 -1.86 -2.14 -2.01 0.67", "143 (In2Ga2) 1.97 2.21 1.86 1.73 1.97 1.85 0.74", "144 (InGa2) 1.83 2.16 5.20 4.87 5.43 5.21 0.48", "145 (In2Ga) 1.84 2.12 5.20 4.71 5.55 5.20 0.39", "146 (In2Ga2) 2.00 2.36 -3.43 -3.26 -3.57 -3.43 0.87", "147 (InGa2) 1.86 2.11 2.61 2.45 2.69 2.61 0.22", "148 (In3Ga) 1.99 2.26 -1.94 -1.78 -2.05 -1.92 0.30", "149 (InGa2) 1.82 2.09 5.08 4.68 5.35 5.09 0.23", "150 (InGa2) 1.86 2.15 5.27 4.86 5.51 5.26 0.82", "151 (In2Ga) 1.83 2.12 -2.17 -2.15 -2.22 -2.18 0.85", "152 (In2Ga2) 1.91 2.20 2.37 2.35 2.39 2.35 0.89", "153 (In2Ga) 1.80 2.10 3.76 3.48 3.96 3.75 0.39", "154 (InGa3) 1.97 2.28 3.73 3.53 3.88 3.74 0.28", "155 (InGa2) 1.81 2.10 5.15 4.78 5.36 5.14 0.32", "156 (In4) 2.12 2.33 0.61 0.47 0.72 0.60 0.52", "157 (InGa2) 1.87 2.06 3.83 3.59 4.02 3.84 0.39", "158 (In3) 2.04 2.15 3.19 2.89 3.38 3.18 0.70", "159 (In3) 2.02 2.09 4.47 4.10 4.72 4.46 0.58", "160 (In2Ga) 1.86 2.19 3.88 3.62 4.03 3.88 0.22", "161 (InGa2) 1.83 2.17 3.71 3.39 3.92 3.72 0.52", "162 (InGa2) 1.85 2.15 4.98 4.67 5.17 4.99 0.15", "163 (In2Ga) 1.88 2.18 2.73 2.67 2.82 2.74 0.51", "164 (In2Ga) 1.86 2.16 -3.09 -2.88 -3.25 -3.10 0.84", "165 (In2Ga) 1.88 2.15 4.47 4.07 4.74 4.46 0.64", "166 (In3Ga) 1.92 2.49 2.58 -2.30 2.80 2.59 0.94", "167 (InGa2) 1.83 2.13 4.11 3.79 4.33 4.12 0.33", "168 (In3) 2.15 2.15 2.64 2.36 2.90 2.64 0.40", "169 (In2Ga2) 1.90 2.34 4.51 4.29 4.67 4.51 0.59", "170 (InGa2) 1.84 2.20 -6.01 -5.70 -6.19 -6.02 0.62", "171 (In2Ga) 1.86 2.11 4.49 4.13 4.70 4.50 0.81", "172 (InGa2) 1.85 2.17 3.85 3.61 4.05 3.86 0.42", "173 (Ga3) 1.90 1.98 3.83 3.61 3.90 3.83 0.62", "174 (In2Ga) 1.90 2.14 5.96 5.48 6.23 5.97 0.49", "175 (InGa2) 1.84 2.18 4.02 3.64 4.26 4.04 0.62", "176 (In2Ga2) 1.88 2.36 2.94 2.79 3.06 2.94 0.33", "177 (In2Ga2) 1.93 2.20 -2.32 -2.31 -2.35 -2.32 0.25", "178 (In2Ga2) 1.88 2.35 -2.11 -1.99 -2.19 -2.12 0.75", "179 (In3Ga) 1.94 2.34 -1.71 -1.59 -1.84 -1.70 0.42"], "mean_size_of_C_Q_MHz": {"all": {"r²SCAN": 3.92, "LAK": 3.66, "HSE06": 4.1, "semicore r²SCAN": 3.92}, "the 74 with 3 metals": {"r²SCAN": 4.6, "LAK": 4.27, "HSE06": 4.82, "semicore r²SCAN": 4.61}, "the 34 with 4 metals": {"r²SCAN": 2.44, "LAK": 2.32, "HSE06": 2.54, "semicore r²SCAN": 2.44}}}, "run_times": ["r²SCAN ground state, with core levels and field gradients, in VASP (180 atoms): 664 s on 16 vCPUs (AMD EPYC).", "LAK ground state, with core levels and field gradients, in VASP (180 atoms): 1,495 s on 16 vCPUs (AMD EPYC).", "HSE06 ground state, with core levels and field gradients, in VASP (180 atoms): 3,308 s on 16 vCPUs (AMD EPYC).", "semicore r²SCAN ground state, with core levels and field gradients, in VASP (180 atoms): 1,994 s on 16 vCPUs (AMD EPYC)."]}